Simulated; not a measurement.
{"formula": "La3ZnO6", "space_group": "Cmc2_1", "property": "shifts of the vibrations at Γ with pressure", "method": {"name": "harmonic modes at Γ, from force constants by displacements in r²SCAN, in cells with 2% less and more volume, with the shape and atoms relaxed, in the same magnetic order", "program": "The DFT code, with our own scripts for the modes and their slopes", "known_error": "In our only test on a metal, Sb, the slope was nearly twice the measured one, while in 14 insulators without moments, half of 62 measured slopes, all under 10 cm⁻¹ per GPa, were met within 0.4."}, "notes": ["A Grüneisen parameter is −d ln ν/d ln V, and a slope is that times the frequency over the bulk modulus, both at zero pressure and 0 K.", "In our tests, two codes' Grüneisen parameters differed by up to 0.15 for lines above 170 cm⁻¹, and mostly by up to 0.4 for those from 90 to 150, and none under 90 was compared. For a line near 90 cm⁻¹ that pressure softens fast, they were −5.9 and −4.4.", "In our tests on 20 non-magnetic metals in r²SCAN, 1.5 times the k-points along each axis changed the highest line's Grüneisen parameter by 3% or less in 18, and by 10 and 14% in the other two.", "The k-points can move a metal's low modes far: in our tests a denser mesh raised one by half in one metal, and made a large imaginary one real in another.", "Wavevectors q are in the reciprocal axes of the conventional cell.", "The remaining notes are on the crystal's structure and ground state.", "r²SCAN can give a metal moments that are too large, or that the real one lacks, and can choose the wrong order."], "caution": "Some of these results are doubtful; see the notes after them.", "values": {"highest_mode_slope_cm-1_per_GPa": 3.5, "highest_mode_gruneisen_parameter": 0.7, "least_gruneisen_parameter_of_modes_from_50_cm-1": null, "modes": [{"frequency_cm-1": 58, "symmetry": "A2", "allowed_in": "Raman", "gruneisen_parameter": 1.8, "slope_cm-1_per_GPa": 0.9, "kinetic_energy_and_motion": "La 74%, Zn 15%"}, {"frequency_cm-1": 82, "symmetry": "A1", "allowed_in": "Raman and infrared", "gruneisen_parameter": 16.8, "slope_cm-1_per_GPa": 12.6, "kinetic_energy_and_motion": "O 56%, La 44%; stretches La–O"}, {"frequency_cm-1": 89, "symmetry": "B1", "allowed_in": "Raman and infrared", "gruneisen_parameter": null, "slope_cm-1_per_GPa": null, "kinetic_energy_and_motion": "La 89%"}, {"frequency_cm-1": 99, "symmetry": "B1", "allowed_in": "Raman and infrared", "gruneisen_parameter": 0.1, "slope_cm-1_per_GPa": 0.1, "kinetic_energy_and_motion": "La 87%"}, {"frequency_cm-1": 99, "symmetry": "B2", "allowed_in": "Raman and infrared", "gruneisen_parameter": null, "slope_cm-1_per_GPa": null, "kinetic_energy_and_motion": "La 93%"}, {"frequency_cm-1": 105, "symmetry": "A2", "allowed_in": "Raman", "gruneisen_parameter": 0.5, "slope_cm-1_per_GPa": 0.5, "kinetic_energy_and_motion": "La 93%"}, {"frequency_cm-1": 106, "symmetry": "A1", "allowed_in": "Raman and infrared", "gruneisen_parameter": -0.5, "slope_cm-1_per_GPa": -0.5, "kinetic_energy_and_motion": "Zn 55%, La 35%"}, {"frequency_cm-1": 110, "symmetry": "A1", "allowed_in": "Raman and infrared", "gruneisen_parameter": 0.2, "slope_cm-1_per_GPa": 0.2, "kinetic_energy_and_motion": "La 85%"}, {"frequency_cm-1": 117, "symmetry": "A2", "allowed_in": "Raman", "gruneisen_parameter": 1.3, "slope_cm-1_per_GPa": 1.4, "kinetic_energy_and_motion": "La 63%, Zn 24%"}, {"frequency_cm-1": 119, "symmetry": "B2", "allowed_in": "Raman and infrared", "gruneisen_parameter": 2.2, "slope_cm-1_per_GPa": 2.5, "kinetic_energy_and_motion": "La 92%"}, {"frequency_cm-1": 126, "symmetry": "A1", "allowed_in": "Raman and infrared", "gruneisen_parameter": 1.2, "slope_cm-1_per_GPa": 1.4, "kinetic_energy_and_motion": "La 74%, Zn 16%"}, {"frequency_cm-1": 127, "symmetry": "B2", "allowed_in": "Raman and infrared", "gruneisen_parameter": 2.5, "slope_cm-1_per_GPa": 2.9, "kinetic_energy_and_motion": "Zn 56%, O 23%, La 22%; shifts ZnO₄ groups"}, {"frequency_cm-1": 127, "symmetry": "B2", "allowed_in": "Raman and infrared", "gruneisen_parameter": null, "slope_cm-1_per_GPa": null, "kinetic_energy_and_motion": "Zn 69%, O 19%; shifts ZnO₄ groups"}, {"frequency_cm-1": 130, "symmetry": "A2", "allowed_in": "Raman", "gruneisen_parameter": 1.1, "slope_cm-1_per_GPa": 1.4, "kinetic_energy_and_motion": "La 75%"}, {"frequency_cm-1": 140, "symmetry": "A1", "allowed_in": "Raman and infrared", "gruneisen_parameter": null, "slope_cm-1_per_GPa": null, "kinetic_energy_and_motion": "La 51%, O 37%"}, {"frequency_cm-1": 141, "symmetry": "B1", "allowed_in": "Raman and infrared", "gruneisen_parameter": 0.6, "slope_cm-1_per_GPa": 0.8, "kinetic_energy_and_motion": "Zn 48%, La 38%"}, {"frequency_cm-1": 153, "symmetry": "A2", "allowed_in": "Raman", "gruneisen_parameter": null, "slope_cm-1_per_GPa": null, "kinetic_energy_and_motion": "La 61%, Zn 31%"}, {"frequency_cm-1": 158, "symmetry": "B2", "allowed_in": "Raman and infrared", "gruneisen_parameter": 2.1, "slope_cm-1_per_GPa": 3.1, "kinetic_energy_and_motion": "La 91%"}, {"frequency_cm-1": 160, "symmetry": "A1", "allowed_in": "Raman and infrared", "gruneisen_parameter": null, "slope_cm-1_per_GPa": null, "kinetic_energy_and_motion": "Zn 51%, O 25%, La 23%"}, {"frequency_cm-1": 170, "symmetry": "B1", "allowed_in": "Raman and infrared", "gruneisen_parameter": null, "slope_cm-1_per_GPa": null, "kinetic_energy_and_motion": "O 58%, La 38%; stretches La–O"}, {"frequency_cm-1": 171, "symmetry": "B2", "allowed_in": "Raman and infrared", "gruneisen_parameter": 5.94, "slope_cm-1_per_GPa": 9.3, "kinetic_energy_and_motion": "O 59%, La 39%; stretches La–O"}, {"frequency_cm-1": 182, "symmetry": "A2", "allowed_in": "Raman", "gruneisen_parameter": null, "slope_cm-1_per_GPa": null, "kinetic_energy_and_motion": "O 78%, La 20%; stretches La–O"}, {"frequency_cm-1": 189, "symmetry": "B2", "allowed_in": "Raman and infrared", "gruneisen_parameter": null, "slope_cm-1_per_GPa": null, "kinetic_energy_and_motion": "La 52%, O 37%"}, {"frequency_cm-1": 193, "symmetry": "B1", "allowed_in": "Raman and infrared", "gruneisen_parameter": 1.37, "slope_cm-1_per_GPa": 2.4, "kinetic_energy_and_motion": "O 51%, La 45%; stretches La–O"}, {"frequency_cm-1": 196, "symmetry": "A1", "allowed_in": "Raman and infrared", "gruneisen_parameter": 1.34, "slope_cm-1_per_GPa": 2.4, "kinetic_energy_and_motion": "La 80%, O 16%"}, {"frequency_cm-1": 220, "symmetry": "A2", "allowed_in": "Raman", "gruneisen_parameter": null, "slope_cm-1_per_GPa": null, "kinetic_energy_and_motion": "O 95%; turns ZnO₄ groups"}, {"frequency_cm-1": 241, "symmetry": "A1", "allowed_in": "Raman and infrared", "gruneisen_parameter": null, "slope_cm-1_per_GPa": null, "kinetic_energy_and_motion": "O 84%; stretches La–O"}, {"frequency_cm-1": 243, "symmetry": "B1", "allowed_in": "Raman and infrared", "gruneisen_parameter": 1.0, "slope_cm-1_per_GPa": 2.2, "kinetic_energy_and_motion": "O 79%, La 15%; stretches La–O"}, {"frequency_cm-1": 247, "symmetry": "B2", "allowed_in": "Raman and infrared", "gruneisen_parameter": null, "slope_cm-1_per_GPa": null, "kinetic_energy_and_motion": "O 78%; stretches La–O"}, {"frequency_cm-1": 258, "symmetry": "A1", "allowed_in": "Raman and infrared", "gruneisen_parameter": 2.01, "slope_cm-1_per_GPa": 4.8, "kinetic_energy_and_motion": "O 84%; stretches La–O"}, {"frequency_cm-1": 261, "symmetry": "B2", "allowed_in": "Raman and infrared", "gruneisen_parameter": 0.51, "slope_cm-1_per_GPa": 1.2, "kinetic_energy_and_motion": "O 83%; stretches La–O"}, {"frequency_cm-1": 272, "symmetry": "B1", "allowed_in": "Raman and infrared", "gruneisen_parameter": 1.97, "slope_cm-1_per_GPa": 4.9, "kinetic_energy_and_motion": "O 91%; stretches La–O"}, {"frequency_cm-1": 276, "symmetry": "B1", "allowed_in": "Raman and infrared", "gruneisen_parameter": 1.32, "slope_cm-1_per_GPa": 3.4, "kinetic_energy_and_motion": "O 97%; stretches La–O"}, {"frequency_cm-1": 278, "symmetry": "A2", "allowed_in": "Raman", "gruneisen_parameter": 2.1, "slope_cm-1_per_GPa": 5.4, "kinetic_energy_and_motion": "O 97%; stretches La–O"}, {"frequency_cm-1": 281, "symmetry": "A1", "allowed_in": "Raman and infrared", "gruneisen_parameter": 1.51, "slope_cm-1_per_GPa": 3.9, "kinetic_energy_and_motion": "O 91%; stretches La–O"}, {"frequency_cm-1": 289, "symmetry": "A2", "allowed_in": "Raman", "gruneisen_parameter": 1.34, "slope_cm-1_per_GPa": 3.5, "kinetic_energy_and_motion": "O 95%; stretches La–O"}, {"frequency_cm-1": 293, "symmetry": "B1", "allowed_in": "Raman and infrared", "gruneisen_parameter": 1.13, "slope_cm-1_per_GPa": 3.1, "kinetic_energy_and_motion": "O 96%; stretches La–O"}, {"frequency_cm-1": 316, "symmetry": "A1", "allowed_in": "Raman and infrared", "gruneisen_parameter": 1.07, "slope_cm-1_per_GPa": 3.1, "kinetic_energy_and_motion": "O 95%; stretches La–O"}, {"frequency_cm-1": 324, "symmetry": "A1", "allowed_in": "Raman and infrared", "gruneisen_parameter": null, "slope_cm-1_per_GPa": null, "kinetic_energy_and_motion": "O 87%"}, {"frequency_cm-1": 328, "symmetry": "A2", "allowed_in": "Raman", "gruneisen_parameter": 1.31, "slope_cm-1_per_GPa": 4.0, "kinetic_energy_and_motion": "O 99%; turns ZnO₄ groups"}, {"frequency_cm-1": 333, "symmetry": "B2", "allowed_in": "Raman and infrared", "gruneisen_parameter": null, "slope_cm-1_per_GPa": null, "kinetic_energy_and_motion": "O 96%; stretches Zn–O antisymmetrically"}, {"frequency_cm-1": 334, "symmetry": "B1", "allowed_in": "Raman and infrared", "gruneisen_parameter": 1.19, "slope_cm-1_per_GPa": 3.6, "kinetic_energy_and_motion": "O 98%; stretches La–O"}, {"frequency_cm-1": 336, "symmetry": "A2", "allowed_in": "Raman", "gruneisen_parameter": 0.59, "slope_cm-1_per_GPa": 1.8, "kinetic_energy_and_motion": "O 96%"}, {"frequency_cm-1": 341, "symmetry": "B2", "allowed_in": "Raman and infrared", "gruneisen_parameter": 1.44, "slope_cm-1_per_GPa": 4.5, "kinetic_energy_and_motion": "O 96%; stretches La–O"}, {"frequency_cm-1": 356, "symmetry": "B2", "allowed_in": "Raman and infrared", "gruneisen_parameter": 1.21, "slope_cm-1_per_GPa": 4.0, "kinetic_energy_and_motion": "O 93%; stretches La–O"}, {"frequency_cm-1": 356, "symmetry": "A1", "allowed_in": "Raman and infrared", "gruneisen_parameter": 1.2, "slope_cm-1_per_GPa": 4.0, "kinetic_energy_and_motion": "O 96%; stretches La–O"}, {"frequency_cm-1": 395, "symmetry": "B1", "allowed_in": "Raman and infrared", "gruneisen_parameter": 0.55, "slope_cm-1_per_GPa": 2.0, "kinetic_energy_and_motion": "O 92%; stretches Zn–O antisymmetrically"}, {"frequency_cm-1": 425, "symmetry": "A2", "allowed_in": "Raman", "gruneisen_parameter": 0.71, "slope_cm-1_per_GPa": 2.8, "kinetic_energy_and_motion": "O 92%; stretches Zn–O antisymmetrically"}, {"frequency_cm-1": 444, "symmetry": "B2", "allowed_in": "Raman and infrared", "gruneisen_parameter": -0.65, "slope_cm-1_per_GPa": -2.7, "kinetic_energy_and_motion": "O 94%; stretches Zn–O"}, {"frequency_cm-1": 450, "symmetry": "A1", "allowed_in": "Raman and infrared", "gruneisen_parameter": null, "slope_cm-1_per_GPa": null, "kinetic_energy_and_motion": "O 97%; stretches La–O"}, {"frequency_cm-1": 459, "symmetry": "B2", "allowed_in": "Raman and infrared", "gruneisen_parameter": 0.88, "slope_cm-1_per_GPa": 3.7, "kinetic_energy_and_motion": "O 91%; stretches Zn–O"}, {"frequency_cm-1": 483, "symmetry": "B1", "allowed_in": "Raman and infrared", "gruneisen_parameter": 0.61, "slope_cm-1_per_GPa": 2.7, "kinetic_energy_and_motion": "O 97%; stretches La–O"}, {"frequency_cm-1": 491, "symmetry": "A1", "allowed_in": "Raman and infrared", "gruneisen_parameter": 1.12, "slope_cm-1_per_GPa": 5.1, "kinetic_energy_and_motion": "O 88%; stretches Zn–O antisymmetrically"}, {"frequency_cm-1": 492, "symmetry": "A2", "allowed_in": "Raman", "gruneisen_parameter": 0.35, "slope_cm-1_per_GPa": 1.6, "kinetic_energy_and_motion": "O 98%; stretches La–O"}, {"frequency_cm-1": 492, "symmetry": "B2", "allowed_in": "Raman and infrared", "gruneisen_parameter": 0.46, "slope_cm-1_per_GPa": 2.1, "kinetic_energy_and_motion": "O 98%; stretches La–O"}, {"frequency_cm-1": 502, "symmetry": "A1", "allowed_in": "Raman and infrared", "gruneisen_parameter": 0.31, "slope_cm-1_per_GPa": 1.4, "kinetic_energy_and_motion": "O 99%; stretches Zn–O"}, {"frequency_cm-1": 552, "symmetry": "B2", "allowed_in": "Raman and infrared", "gruneisen_parameter": 0.7, "slope_cm-1_per_GPa": 3.5, "kinetic_energy_and_motion": "O 97%; stretches La–O"}], "bulk_modulus_GPa": 109, "percent_change_of_axes_for_1_percent_of_volume": {"a": 0.38, "b": 0.34, "c": 0.27}}, "structure": {"cell": {"a": 9.515, "b": 11.753, "c": 5.7}, "sites": [["La", "4a", 0, 0.106, 0], ["La", "8b", 0.1978, 0.389, 0.0403], ["Zn", "4a", 0, 0.3054, 0.5737], ["O", "4a", 0, 0.2892, 0.2422], ["O", "4a", 0, 0.4629, 0.7069], ["O", "8b", 0.1551, 0.2393, 0.7533], ["O", "8b", 0.1574, 0.0118, 0.2729]], "relaxed_in": "r²SCAN", "starting_structure": "a calculated one from the Alexandria database"}, "ground_state": {"method": "r²SCAN", "program": "dft", "energy_above_hull_meV_per_atom": 89, "magnetic_order": "ferromagnetic"}, "notes_on_the_results": {"notes": ["The lines at 89, 99, 127, 140, 153, 160, 170, 182, 189, 220, 241, 247, 324, 333 and 450 cm⁻¹ move too unevenly on the two sides to have a single slope. Squeezing and stretching give Grüneisen parameters of 0.97 and −1.06 at 89 cm⁻¹; 1.17 and −0.68 at 99 cm⁻¹; 4.07 and 0.84 at 127 cm⁻¹; 2.87 and 0.48 at 140 cm⁻¹; 1.05 and −0.44 at 153 cm⁻¹; 1.94 and 0.32 at 160 cm⁻¹; 2.98 and −0.10 at 170 cm⁻¹; 3.08 and 0.81 at 182 cm⁻¹; 1.02 and −1.01 at 189 cm⁻¹; 0.30 and −0.64 at 220 cm⁻¹; 1.71 and 0.39 at 241 cm⁻¹; 2.97 and 1.60 at 247 cm⁻¹; 2.64 and 1.36 at 324 cm⁻¹; 2.98 and 1.53 at 333 cm⁻¹; 0.62 and 0.27 at 450 cm⁻¹. Any other figure for such a line is the mean of the two sides', and counts as no value.", "If it's really a metal, free electrons largely hide the infrared lines.", "Its harmonic spectrum, by frozen waves, has a mode of 22i cm⁻¹ at q = (1/2, 1/2, 1/2), so the crystal may distort at 0 K, and all of this is for the undistorted structure. r²SCAN can invent an imaginary mode in a magnetic metal: in our test it gave a stable ferromagnet (hcp Co) a large one, in two programs.", "The remaining notes are on the crystal's structure and ground state.", "The crystal's carriers and moments are those of holes in its anions' p bands. A functional without exact exchange spreads such holes too far, and so can a hybrid on the same symmetric structure. A real crystal would probably trap them, on single anions or in bonds between two, and not be a magnetic metal."]}, "run_times": {"this_property": ["r²SCAN relaxation in a fixed cell, 6 runs (20 atoms, 288 k-points, spin-polarised): from 72 s (3 steps) to 4.1 min (7 steps) on 16 vCPUs (AMD EPYC), summing to 15 min.", "r²SCAN finite-difference Γ-point phonons with their ground state, 3 runs (20 atoms, 288 k-points, spin-polarised): 51 min to 1.9 h each on 16 vCPUs (Intel Xeon), summing to 4.2 h.", "Together these used 71 vCPU-hours."]}}